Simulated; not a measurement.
{"formula": "MgSn(CO3)2", "space_group": "R-3", "property": "elastic stiffness", "method": {"name": "r²SCAN, from the stresses under strains of about 1% with the atoms relaxed, at 0 K", "program": "dft", "known_error": "In our tests of r²SCAN on semiconductors and insulators without moments, the bulk modulus was typically 6% from the measured one (167 crystals), and the shear modulus 4%, mostly too high (57)."}, "notes": ["The constants are the independent ones, in Voigt's notation, with x along a and y in the plane of a and b.", "The first three moduli are a polycrystal's, as Hill's means of Reuss's and Voigt's bounds, and they give the sound speeds and the Debye temperature. The hydrostatic bulk modulus is a single crystal's, in the limit of zero pressure. The minimum conductivity is Cahill's estimate of what vibrations alone would carry in the same solid fully disordered, at high temperature, and isn't the crystal's.", "An elastically stable crystal can still have unstable vibrations.", "The values leave out spin–orbit coupling.", "The remaining notes are on the crystal's structure and ground state.", "The gap in r²SCAN is typically 20 to 30% too narrow, by our tests."], "structure": {"cell": {"a": 4.903, "c": 16.439}, "sites": [["Mg", "3a", 0, 0, 0], ["Sn", "3b", 0, 0, 0.5], ["C", "6c", 0, 0, 0.2607], ["O", "18f", 0.0484, 0.4358, 0.4074]], "relaxed_in": "r²SCAN", "starting_structure": "a calculated one, made by putting other elements into a structure from the Materials Project or the Crystallography Open Database and relaxing it with the learned potential PET-OMat"}, "values": {"bulk_modulus_GPa": 92.2, "shear_modulus_GPa": 37.7, "young_modulus_GPa": 99.6, "poisson_ratio": 0.32, "elastically_stable": true, "elastic_constants_GPa": {"C11": 192, "C12": 70.7, "C13": 66.2, "C33": 94.8, "C44": 31.5, "C14": 15.5, "C15": -10.5}, "density_g_per_cm3": 3.83, "hydrostatic_bulk_modulus_GPa": 86.1, "bulk_modulus_bounds_GPa": [86.1, 98.3], "shear_modulus_bounds_GPa": [32.4, 43.1], "universal_anisotropy_index": 1.8, "bulk_over_shear_modulus": 2.44, "young_moduli_along_x_y_z_GPa": [125, 125, 61.4], "linear_compressibilities_along_x_y_z_per_TPa": [1.77, 1.77, 8.07], "longitudinal_sound_speed_km_per_s": 6.1, "transverse_sound_speed_km_per_s": 3.14, "mean_sound_speed_km_per_s": 3.52, "debye_temperature_K": 465, "minimum_lattice_thermal_conductivity_W_per_m_K": 1.4}, "ground_state": {"method": "r²SCAN", "program": "dft", "energy_above_hull_meV_per_atom": 101, "magnetic_order": "none"}, "run_times": {"this_property": ["r²SCAN relaxation in a fixed cell for the elastic constants, 5 runs (10 atoms, 196 k-points): from 5 s (1 step) to 19 s (5 steps) on 16 vCPUs (Intel Xeon), summing to 65 s."]}}